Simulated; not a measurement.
{"formula": "Ba6Au3N2", "space_group": "I4/mmm", "property": "relaxed structure and formation energy", "method": {"name": "r²SCAN", "program": "dft", "known_error": "On alloys and other crystals with few anions or none in our tests, it missed measured formation enthalpies by 0.05 eV per atom and volumes by 1.5% on average. Its competing phases and elements may have used any of our builds. Put on one zero, their energies agreed within 0.13 meV per atom in nine of ten, but about one magnetic run in fifty ended in another state."}, "notes": ["A learned potential took the relaxation's first steps, and DFT finished it. No distortion of lower symmetry was looked for, except any that an order of spins or orbitals brings, so the crystal may be unstable against one.", "The values with spin–orbit coupling rest on a further run, with no atom moved. All the others leave it out.", "The hull is built from a list of measured and predicted phases of these elements, in the same method. Most of those were relaxed by a learned potential and then loosely by DFT, which in a few left the potential's cell as it was.", "In our tests the cohesive energies of 22 transition metals missed by 0.4 eV per atom on average, and a compound carries its elements' errors in proportion.", "The states at the Fermi level are averaged over about 0.1 eV.", "A label such as Ba1 counts that element's sites, in the structure's order.", "The formation energy is relative to bcc Ba, fcc Au and N₂ molecules.", "Our list of phases has no other structure of this formula, so none was compared."], "values": {"formation_energy_eV_per_atom": -0.63, "energy_above_hull_meV_per_atom": 87, "cohesive_energy_eV_per_atom": 3.55, "band_gap_eV": 0.0, "states_at_fermi_level_per_eV_per_atom": 0.58, "unenhanced_sommerfeld_coefficient_mJ_per_K2_per_mol_of_atoms": 1.37, "density_g_per_cm3": 6.47, "volume_Å3_per_atom": 33.65, "magnetic_order": "none", "formation_energy_with_spin_orbit_eV_per_atom": -0.62, "band_gap_with_spin_orbit_eV": 0.0, "states_at_fermi_level_with_spin_orbit_per_eV_per_atom": 0.53, "dimensions_of_bonding": 3, "is_polar": false, "nearest_neighbours_Å": {"Ba–N": 2.4, "Ba–Au": 3.47}, "neighbours": {"Ba1": "1 N at 2.40 Å and 5 Au (1 at 3.53 and 4 at 3.76 Å)", "Ba2": "2 N at 2.70 Å (150° apart) and 4 Au (2 at 3.47 and 2 at 3.54 Å)", "Au1": "8 Ba at 3.47 Å [distorted cube]", "Au2": "9 Ba (1 at 3.53, 4 at 3.54 and 4 at 3.76 Å)", "N": "5 Ba (1 at 2.40 and 4 at 2.70 Å) [NBa₅ square pyramid]"}, "shortest_distances_of_other_pairs_Å": {"Ba–Ba": 3.69}, "lowest_mixture_of_other_formulas": [{"formula": "BaAu", "space_group": "Pnma", "share_of_atoms": 0.545, "formation_energy_eV_per_atom": -0.789, "structure_is_from": "the Materials Project"}, {"formula": "Ba12N7", "space_group": "P2/m", "share_of_atoms": 0.406, "formation_energy_eV_per_atom": -0.624, "structure_is_from": "our own calculations"}, {"formula": "BaN2", "space_group": "C2/c", "share_of_atoms": 0.048, "formation_energy_eV_per_atom": -0.68, "structure_is_from": "the Materials Project"}], "energy_above_that_mixture_meV_per_atom": 87}, "structure": {"cell": {"a": 5.22, "c": 27.168}, "sites": [["Ba", "4e", 0, 0, 0.3019], ["Ba", "8g", 0, 0.5, 0.0841], ["Au", "2a", 0, 0, 0], ["Au", "4e", 0, 0, 0.172], ["N", "4e", 0, 0, 0.3904]], "relaxed_in": "r²SCAN", "before_relaxation": {"source": "a calculated one from the Alexandria database", "space_group": "I4/mmm", "cell": {"a": 5.313, "c": 27.461}, "sites": [["Ba", "4e", 0, 0, 0.3014], ["Ba", "8g", 0, 0.5, 0.084], ["Au", "2a", 0, 0, 0], ["Au", "4e", 0, 0, 0.1712], ["N", "4e", 0, 0, 0.391]]}}, "notes_on_the_results": {"notes": ["No moments survive from a start with parallel spins."]}, "run_times": {"relaxation_and_ground_state": ["The learned potential PET-MAD, first guess at the structure, which DFT may not use (11 atoms): 18 s on 4 vCPUs (AMD EPYC).", "r²SCAN single point, 4 runs (11 atoms): from 19 s (100 k-points, light settings) to 38 s (256 k-points) on 4 vCPUs (Intel Xeon), summing to 1.8 min.", "r²SCAN relaxation (11 atoms, 100 k-points, 5 steps): 23 s on 16 vCPUs (Intel Xeon).", "r²SCAN single point with band energies (11 atoms, 128 k-points, bands at 91 k-points): 23 s on 16 vCPUs (Intel Xeon).", "r²SCAN single point with density of states (11 atoms, 64 k-points, 512-point k-mesh for the density of states): 14 s on 16 vCPUs (Intel Xeon).", "r²SCAN+SOC single point with density of states (11 atoms, 64 k-points, 512-point k-mesh for the density of states): 37 s on 16 vCPUs (Intel Xeon).", "Together these used 34 vCPU-minutes."]}}